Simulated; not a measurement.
{"formula": "SrNi12Si6", "space_group": "R-3m", "property": "optical response and colour of a metal", "method": {"name": "r²SCAN", "program": "dft", "known_error": "In our tests on 21 metals, its reflectance near 633 nm missed the measured one by 4 percentage points in the median, but by 19 to 28 in copper, TiN and AuAl₂, and in an earlier test by 38 in VN."}, "notes": ["The spectrum is that of independent particles, without local fields or spin–orbit coupling. The free electrons' damping isn't calculated, but taken as 0.1 eV. The transitions between bands are smeared by 0.1 eV, and their lifetimes, which would smooth peaks and dips, are left out.", "A reflectance is a flat surface's at normal incidence, and the colour is that of its mirror reflection in daylight. They and ε are means over polarisations. The film is free-standing and has that mean ε, and the sunlight is AM1.5G. The sphere is far smaller than the wavelength, and a value for a range is a mean over photon energy.", "The lowest plasmon is taken as the first energy at which ε₁ rises through zero with an ε₂ under 2, or under 5 if that zero is sharp. The strongest peak of energy loss can lie far higher. Over 8 eV ε₁ often grazes zero, so the plasmon can be many eV wide, and another zero could have counted. Its energy hasn't been tested against measurement."], "values": {"unscreened_plasma_energy_of_free_electrons_eV": 2.9, "least_unscreened_plasma_energy_over_polarisations_eV": 2.72, "polarisation_of_plasmon_and_onset": "along c", "lowest_plasmon_eV": 17.51, "interband_onset_eV": null, "reflectance_percent": {"450 nm": 39, "550 nm": 50, "633 nm": 54, "650 nm": 54}, "permittivity_at_633_nm": {"ε1": -2.4, "ε2": 17}, "interband_ε2": {"0.5 eV": 70, "0.75 eV": 48, "1 eV": 34, "1.25 eV": 25, "1.5 eV": 19, "2 eV": 16, "3 eV": 9.5, "5 eV": 7.5}, "plasmonic_quality_−ε1/ε2_at_633_nm": 0.15, "colour_CIELAB": {"L*": 76, "a*": -1, "b*": 11, "C*": 11}, "sunlight_absorbed_by_an_opaque_piece_percent": 44, "daylight_through_a_10_nm_film_percent": 32, "width_of_hyperbolic_range_eV": 0.0, "absorption_of_a_small_sphere_in_water_um2_per_um3": {"400 to 700 nm": 21, "700 to 1350 nm": 6.2}, "mean_interband_ε2_from_800_to_2500_nm": 36}, "structure": {"cell": {"a": 10.392, "c": 7.801}, "sites": [["Sr", "3a", 0, 0, 0], ["Ni", "18g", 0.3725, 0, 0.5], ["Ni", "18h", 0.0932, 0.9068, 0.3506], ["Si", "18h", 0.1454, 0.8546, 0.6094]], "relaxed_in": "r²SCAN", "starting_structure": "a calculated one from the Alexandria database"}, "ground_state": {"method": "r²SCAN", "program": "dft", "energy_above_hull_meV_per_atom": 86, "magnetic_order": "none"}, "notes_on_the_results": {"notes": ["The free electrons' plasma energy is 2.90 eV (2.7 across c and 3.2 along c). The plasmon is given for light polarised along c, where the crystal conducts best. That polarisation's ε₁ first rises through zero at 2.52 eV, but with an ε₂ of 9.5 that is too damped to count as a plasmon. The lowest zero that is sharp, or has little loss, is the plasmon at 17.51 eV.", "For light polarised along c, the ε₂ of the transitions between bands is already over 1 at 0.3 eV, the lowest energy that is looked at, so no onset is given. A clear window, in which it stays under 1 just above the plasmon, is looked for only where the plasmon lies under 5 eV.", "At 633 nm, depending on the polarisation, it reflects 55% across c and 51% along c, a contrast of 4 points.", "The absorption of a small sphere of it in water has no strong, clear peak between 0.5 and 5 eV, but rises to 50 μm² per μm³ by 5 eV. The sphere's plasmon needs ε₁ near −3.5 and a small ε₂.", "From 5.42 eV to 6.24 eV, ε₁ is negative for one polarisation and positive for another, and that is the widest of several such stretches. But to count as hyperbolic it has to be larger in size than ε₂ in both, and no such range is 0.05 eV wide. Within that stretch it comes nearest at 5.72 eV, where ε is 1.2 + 6.9i across c and −1.1 + 7.1i along c."]}, "run_times": {"this_property": ["r²SCAN single point with independent-particle optics (19 atoms, 7×7×7 k-mesh, 269 bands, k·p interpolation between the k-points): 76 s on 16 vCPUs (Intel Xeon)."]}}